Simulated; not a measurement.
{"film": "amorphous In–Nb oxide (In:Nb = 5:1)", "defect": "one H in an oxygen vacancy", "series": "Single H atoms in oxygen vacancies in amorphous In–Nb oxide (In:Nb = 5:1), from site to site", "method": "Plane-wave PAW DFT in our DFT code, at the one k-point (¼, ¼, ¼) and at the film's own fixed lattice. r²SCAN found the structures, with the middle of a smooth cutoff at 330 eV in the searches and then at 540 eV. HSE06, DD-PBE0 and HISS are single points at those structures, at 510 eV. DD-PBE0 has 1/ε∞ = 0.242 of exact exchange, by the film's calculated ε∞, and HISS is a double range-separated hybrid. An even number of electrons was relaxed without spin, and then tested for a lower magnetic state in r²SCAN, but in the hybrids' single points only at saddles with a narrow gap, and where Nb has about a fifth or more of r²SCAN's highest filled level. \"HSE06, relaxed\" is no single point, but has each structure converged again in HSE06. At each charge DFT relaxed starting structures about the site, and for a full shell that stayed there a learned potential proposed more. The lowest form at the site was taken, which needn't be the lowest in the cell. Where hops were searched, it then settled, step by step, into any lower minimum that it reaches with its electrons kept, either over less than 0.2 eV or, if that minimum is no hop away, by a way no higher than its lowest hop. Values are for the settled form unless they say otherwise. No search was made for single electrons on one or two Nb ions, which r²SCAN may not hold. Only forms with the H on metal were searched, and a hydroxyl beside trapped electrons may lie lower, as one did by 1.1 eV in r²SCAN in a cell of amorphous SnO₂. Further electrons count as the defect's if a metal within 4.2 Å of the H has a good share of them, so their trap may be a new bond beside it. Some starts at −1 moved metals, an O or the H by 1 to 3 Å to make room for one, and how fast such a form arises is unknown. The learned potential followed up only the first round of those starts, and only where that gave a new or lower form. A formation energy has the Fermi level at the conduction edge, counts O from ½O₂ and H from ½H₂ at rest, and has Kumagai and Oba's correction for a charge's images. A level (q/q′) is the Fermi level at which those charges tie. Levels are counted from the same method's conduction edge in the perfect cell, with its atoms at rest, so a negative one is in the gap and a positive one in the band. That edge is at Γ, from a 2×2×2 mesh. Electrons that spread over more than a quarter of the atoms are the band's, and give no value. Atoms' shares and charges, lengths and harmonic wavenumbers are r²SCAN's. A free energy adds the ideal gas and three modes for each atom that comes or goes, and no other change in the film's vibrations or edges. To see whether the glass itself had relaxed, each full shell's form was undone, with any missing O put back in the best of up to 25 holes. A form one hop away wasn't, and may include such a gain. It's the end of one of the lowest few hops, and others may end lower. A metal counts as bonded to O and to H within 2.65 and 2.45 Å for In and 2.65 and 2.35 Å for Nb. A bond to O is broken or made if it passes that by 0.15 Å on both sides. Coordinates are in Å from the O, the vacant site, the H or the middle of two H.", "film's_making": "The film is modelled by 6 cubic and periodic cells of 160 atoms, with no surface and no hydrogen of their own. They're fully oxidised (In at +3, Nb at +5), so no cation dopes them, and they have no carriers. A learned potential cooled each from a melt, at 30 K/ps from 1,900 to 700 K, at no pressure. Its cations began mixed at random, and cells so small can't show whether they would separate. r²SCAN relaxed the cells to zero pressure, though a cube keeps a shear stress, mostly of 1 to 2 GPa, and aged them: it put a vacancy (neutral, and +2) or a proton at each O, or a hydride beside each metal atom, relaxed, undid that and relaxed again, and kept forms that were over 0.04 eV lower with no O–O or metal–metal bond. A wider search can still find lower ones. A sputtered or ALD film isn't made so, and its structure may differ.", "known_errors": "A random sample of defects was repeated, across some tens of amorphous oxides of In or Sn with various other cations. At the same structures, 34 r²SCAN levels differed in VASP by 0.03 eV, and 70 formation energies by 0.05 (root mean squares; 2 and 4% of the gap). From each method's conduction edge, 136 levels lay on average 0.53 eV higher in r²SCAN than in the RPA with G₀W₀'s edge, and 0.38 higher in HSE06 (20 and 14% of G₀W₀'s gap). DD-PBE0's and HISS's differed from the RPA's by 2 and 4% of it (root mean squares), though their gaps are 19 and 23% wider. None of those was a one-electron level, or that of a hydroxyl's own search. The following tests are of the same methods in amorphous In–Ga–Zn oxides, and not in this film. At 34 sites r²SCAN's search was repeated with twice the effort and another seed. Of their 60 forms, 49 kept their energy within 0.05 eV. Seven came out lower, by up to 0.4 eV (about 30% of r²SCAN's gap), and four higher, by up to 0.75. Forms in five compositions were relaxed again in cells eight times as large, in r²SCAN at the lower cutoff and with no new search. Some bare vacancies then gave their electrons to the band, and fell by 0.4 to 1.5 eV (30% of r²SCAN's gap or more), so the small cell can hold forms that a film wouldn't. They were all three neutral ones whose filled level lay within 0.3 eV of the conduction edge, three of 13 from there to 0.7, and seven of nine at +1 within 0.6, but none of 13 deeper forms. With electrons kept at the defect, 39 levels moved by 0.05 eV (root mean square; 4% of that gap), and 81 formation energies by 0.06, but 20 others, in which more than five atoms move over 0.5 Å, by 0.18 (15%). Those tests were made before starts that rearrange the film were added at −1. With about twice the starts, that form's energy then stayed within 0.05 eV at 11 of 16 sites, fell at two, by up to 0.7 eV (about half of r²SCAN's gap), and rose at three, by up to 0.5. In cells eight times as large, 20 forms with two electrons trapped beside one H were relaxed again too. Five of the nine whose filled level lay over r²SCAN's conduction edge or within 0.3 eV of it gave them to the band, but none of 11 deeper ones. With their electrons kept, their levels moved by 0.05 eV (root mean square; 3% of r²SCAN's gap).", "lab_check": "Nothing that this method gives for defects in this film has been checked against measurements. Against six measured amorphous oxides with Sn or Mg, HSE06's gaps were on average 31% too narrow, and HISS's and DD-PBE0's 12 and 15% off (root mean squares). What follows is of the same method in oxides of In, Ga and Zn alone. We found no measured thermodynamic level or formation energy of this defect in an amorphous film, so those and their trends with composition are unchecked. In crystalline ZnO, r²SCAN makes H on an O site a shallow donor, as is observed. Five of hydrogen's harmonic wavenumbers in crystalline ZnO and In₂O₃ were 5.3% from measured ones in r²SCAN (root mean square, with the stretches' anharmonicity taken out), which just misses our bar of 5%. This defect's two were 8% low and 5% high. HSE06's gap of amorphous InGaZnO₄ is 21% under measured ones, and DD-PBE0's and HISS's are 8 to 9% over.", "cell": {"atoms": "In50 Nb10 O100", "side_Å": 12.75, "film's_density_g/cm³": 6.45}, "site": "cell 1, site 144 (In3), an O that was chosen at random, apart from its cell's others", "that_O_in_the_perfect_film": {"its_metals_(and_how_many_O_each_has)": "In at 2.10 Å (5 O), In at 2.12 Å (5 O), In at 2.12 Å (6 O)", "Bader_charge_e": -1.24, "electron's_potential_energy_over_the_mean_at_O_eV": 0.03, "atoms_within_3.5_Å_xyz": "O 0.00 0.00 0.00; In -1.10 0.65 -1.67; In -0.37 -2.07 -0.23; In -0.25 1.02 1.84; O 1.20 -0.84 -2.04; Nb 2.52 -0.29 -0.81; O 2.32 -0.80 1.06; O -2.36 0.15 1.74; O -1.82 -1.61 -1.69; O -1.41 2.53 0.68; O 2.39 1.70 -0.93; O 1.77 1.69 2.03; O 0.36 -0.70 3.12; O -0.39 2.70 -1.84; O 0.57 -2.98 1.44"}, "cell's_gap_eV": {"r²SCAN": 1.8, "HSE06": 2.76, "DD-PBE0": 3.39, "HISS": 3.65, "HSE06, relaxed": 2.82}, "calculated_static_permittivity_in_the_correction": 19.2, "charges": [{"charge": "+1", "starting_structures": "28", "hydrogen_is": "H on metal", "hydrogen": [{"nearest_O_Å": 2.467, "its_metals": "In at 1.98 Å (5 O), In at 2.11 Å (5 O), In at 2.16 Å (5 O)", "Bader_charge_e": -0.47}], "from_the_chosen_site_Å": 0.45, "film's_change": {"furthest_move": "O by 0.43 Å", "bonds_made": "1 In–O"}, "atoms_within_3.5_Å_xyz": "H 0.00 0.00 0.00; In 0.04 -1.92 -0.45; In 0.11 1.20 1.73; In -0.63 0.74 -1.92; O 1.38 -0.43 -2.00; O -1.95 0.29 1.58; O -1.42 -1.44 -1.88; O 2.65 -0.56 0.79; O -0.97 2.63 0.49; O 0.73 -0.54 2.92; O 0.96 -2.81 1.22; Nb 3.08 -0.21 -1.05; O -2.63 1.33 -1.56; O 2.11 1.86 1.81; O 0.04 2.78 -2.02; O -1.64 -3.01 0.47", "H's_wavenumbers_cm⁻¹": [1188, 781, 718], "formation_energy_eV": {"r²SCAN": 3.2, "HSE06": 3.15, "DD-PBE0": 3.45, "HISS": 3.76, "HSE06, relaxed": 3.19}, "of_which_the_images'_correction_in_r²SCAN_eV": 0.06, "a_lower_form_one_hop_away": {"hop": "from H on metal to a hydroxyl", "barrier_in_r²SCAN_eV": 1.04, "formation_energy_eV": {"r²SCAN": 2.8, "HSE06": 2.6, "DD-PBE0": 2.91, "HISS": 3.34, "HSE06, relaxed": 2.66}}, "to_add_for_a_free_energy_eV": {"for its O, against 0.2 bar of O₂": {"100 °C": -0.39}, "for its H, against 0.05 bar of H₂": {"100 °C": 0.28, "250 °C": 0.4}, "note": "Those two gases can't be in equilibrium together. In H₂, water sets a far lower potential for O, which wasn't calculated."}}, {"charge": "0", "starting_structures": "10, of which 10 gave electrons to the conduction band", "no_form": "r²SCAN found none here, and the hybrids weren't tried."}, {"charge": "−1", "starting_structures": "66, of which 41 gave electrons to the conduction band, 3 went to another place or bonding and 2 trapped their charge elsewhere in the film", "hydrogen_is": "H on metal", "hydrogen": [{"nearest_O_Å": 2.597, "its_metals": "In at 1.84 Å (4 O), In at 2.01 Å (5 O)", "Bader_charge_e": -0.44}], "trapped_electrons": {"of_the_highest_filled_level": "In with 4 O has 30% (and gains 0.89 e)"}, "from_the_chosen_site_Å": 0.57, "film's_change": {"furthest_move": "O by 1.28 Å", "move_over_0.5_Å": "2 O and 1 In", "bonds_broken": "3 In–O", "bonds_made": "4 In–O"}, "atoms_within_3.5_Å_xyz": "H 0.00 0.00 0.00; In -0.88 0.23 -1.60; In 0.03 0.65 1.90; O 1.54 -1.11 -1.78; O -1.06 2.24 0.82; O -2.03 -0.20 1.71; In -0.13 -2.78 -0.59; O 0.00 2.27 -1.75; O 2.70 -1.11 1.06; O 2.00 1.31 2.07; O 2.91 1.27 -0.86; Nb 3.11 -0.79 -0.80; O 0.65 -1.13 3.08; O -2.45 -1.28 -1.93; O -2.79 1.39 -1.43", "H's_wavenumbers_cm⁻¹": [1366, 870, 595], "trapped_electrons'_Kohn–Sham_level_eV": {"r²SCAN": -0.21, "HSE06": -0.64, "DD-PBE0": -1.24, "HISS": -1.0, "HSE06, relaxed": -0.84}, "formation_energy_eV": {"r²SCAN": 4.68, "HSE06": 4.29, "DD-PBE0": 4.0, "HISS": 4.48, "HSE06, relaxed": 4.24}, "of_which_the_images'_correction_in_r²SCAN_eV": 0.07, "to_add_for_a_free_energy_eV": {"for its O, against 0.2 bar of O₂": {"100 °C": -0.39}, "for its H, against 0.05 bar of H₂": {"100 °C": 0.29}, "note": "Those two gases can't be in equilibrium together. In H₂, water sets a far lower potential for O, which wasn't calculated."}}], "level_(+1/−1)_from_the_conduction_edge_eV": {"r²SCAN": 0.74, "HSE06": 0.57, "DD-PBE0": 0.27, "HISS": 0.36, "HSE06, relaxed": 0.53}, "that_level_with_the_lower_forms_one_hop_away_eV": {"r²SCAN": 0.94, "HSE06": 0.84, "DD-PBE0": 0.55, "HISS": 0.57, "HSE06, relaxed": 0.79}, "stable_charge_at_the_conduction_edge,_before_any_hop": {"r²SCAN": "+1", "HSE06": "+1", "DD-PBE0": "+1", "HISS": "+1", "HSE06, relaxed": "+1"}, "those_methods_agree_on_it": true, "formation_energy_of_this_site's_vacancy_with_no_H,_before_any_settling_elsewhere,_by_charge_eV": {"+2": {"r²SCAN": 2.94, "HSE06": 3.1, "DD-PBE0": 3.7, "HISS": 4.25, "HSE06, relaxed": 3.14}, "0": {"r²SCAN": 3.66, "HSE06": 3.43, "DD-PBE0": 3.44, "HISS": 3.95, "HSE06, relaxed": 3.43}}, "energy_of_filling_it_from_H₂,_for_each_H,_with_electrons_at_the_conduction_edge_eV": {"from charge 0 to +1": {"r²SCAN": -0.46, "HSE06": -0.28, "DD-PBE0": 0.01, "HISS": -0.19, "HSE06, relaxed": -0.24}, "from charge +2 to +1": {"r²SCAN": 0.27, "HSE06": 0.05, "DD-PBE0": -0.25, "HISS": -0.49, "HSE06, relaxed": 0.05}}, "notes": ["At charge −1, in r²SCAN, the highest filled level lies over the conduction edge or within 0.3 eV of it, so in a larger cell the band may take its electrons.", "At charge −1, a start in which the vacancy or its H went to another place or bonding lay 0.5 eV lower in the search."], "note_on_the_runs": "A run of rough relaxations has up to four, with the time of all and the steps of the longest.", "run_times": ["rough r²SCAN relaxations of a search, in our DFT code, 45 runs (160 atoms): 86 to 2,330 s each on 4 vCPUs (AMD EPYC, Intel Xeon).", "relaxations with a learned potential, and not DFT, 2 runs (160 atoms): 4 to 6 s each on one shared H100.", "r²SCAN relaxation and single point, in our DFT code, 3 runs (160 atoms): 355 to 562 s each on 8 vCPUs (Intel Xeon).", "single points in HSE06, DD-PBE0, HISS, with the search for lower states, in our DFT code, 3 runs (160 atoms): 651 to 839 s each on 16 vCPUs (AMD EPYC).", "HSE06 relaxation and single point, in our DFT code, 3 runs (160 atoms): 403 to 780 s each on 16 vCPUs (AMD EPYC, Intel Xeon).", "r²SCAN force constants by finite differences, in our DFT code, 3 runs (160 atoms): 144 to 368 s each on 8 vCPUs (AMD EPYC, Intel Xeon).", "the molecule O₂ in each method, in our DFT code (2 atoms): 290 s on 8 vCPUs (AMD EPYC).", "the molecule H₂ in each method, in our DFT code (2 atoms): 97 s on 8 vCPUs (AMD EPYC).", "single points in r²SCAN, HSE06, DD-PBE0, HISS, with the search for lower states, in our DFT code (160 atoms): 2,046 s on 32 vCPUs (AMD EPYC).", "single points in HSE06, with the search for lower states, in our DFT code (160 atoms): 37 s on one H100."]}